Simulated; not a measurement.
{"formula": "ScCo2Zn4", "space_group": "I4/mmm", "property": "magnetic ground state among collinear orders", "method": {"name": "r²SCAN", "program": "dft", "known_error": "On metals of V to Ni other than oxides and halides in our tests, it told rightly whether a magnet has a net moment or is an antiferromagnet in 82 of 96, made strong magnets' net moments 14% too large on average, and gave moments to 13 of 22 that have no magnetic order. Its competing phases and elements may have used any of our builds. Put on one zero, their energies agreed within 0.13 meV per atom in nine of ten, but about one magnetic run in fifty ended in another state."}, "notes": ["The moments are spins alone, and a site's is that within a sphere whose radius is about 0.4 of its atom's shortest bond.", "r²SCAN puts the magnetic metals Cr, Fe and Co too low in energy beside many of their compounds, so one that has been made can seem unstable, most of all where that element is among its competing phases.", "Plain r²SCAN's moments in the antiferromagnetic metals that we tested were about right where the measured ones are large, but 1 to 2 μB too high where those are about 2 μB or less. Plain r²SCAN also gives moments, small or large, to many metals that have no magnetic order."], "caution": "Some of these results are doubtful; see the notes after them.", "structure": {"cell": {"a": 6.331, "c": 4.826}, "sites": [["Sc", "2a", 0, 0, 0], ["Co", "4d", 0, 0.5, 0.25], ["Zn", "8h", 0.3049, 0.3049, 0]], "relaxed_in": "r²SCAN", "starting_structure": "a calculated one from the Alexandria database"}, "values": {"magnetic_order": "antiferromagnetic", "kind_of_order_is_decided_in_this_method": true, "net_moment_μB_per_formula_unit": 0.0, "site_moments_μB": {"Co": [1.73, -1.73]}, "list_of_orders": [{"order": "the ground state's order (spins opposed in none of the Co–Co pairs at 2.41 Å, 3/4 at 4.47 Å and half at 6.32 Å)", "energy_meV_per_magnetic_atom": -9.3}, {"order": "spins opposed in none of the Co–Co pairs at 2.41 Å, 1/4 at 4.47 Å and half at 6.32 Å", "energy_meV_per_magnetic_atom": -3.9}, {"order": "spins opposed in none of the Co–Co pairs at 2.41 Å, half at 4.47 Å and half at 6.32 Å", "energy_meV_per_magnetic_atom": -3.7}, {"order": "spins opposed in none of the Co–Co pairs at 2.41 Å, all at 4.47 Å and none at 6.32 Å", "energy_meV_per_magnetic_atom": -3.4}, {"order": "parallel spins", "energy_meV_per_magnetic_atom": 0}, {"order": "spins opposed in all of the Co–Co pairs at 2.41 Å, all at 4.47 Å and none at 6.32 Å", "energy_meV_per_magnetic_atom": 301}]}, "ground_state": {"method": "r²SCAN", "program": "dft", "energy_above_hull_meV_per_atom": 20}, "notes_on_the_results": {"notes": ["By their coarse meshes of k-points, the list's energies can be several meV off.", "Spins are parallel out to 2.41 Å, and opposed in 3/4 of the Co–Co pairs at 4.48 Å and in none at 4.83 Å.", "This is the lowest state found from 14 collinear starts. The list's distances and energies, per Co, are from rougher runs with fewer k-points, on the structure relaxed from parallel spins. With the two compared states relaxed and with the full k-points, this state lies 12.0 meV per Co below parallel spins. The list leaves out further states, from −2.2 up."]}}